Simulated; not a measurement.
{"formula": "AmS2I2", "space_group": "P-1", "property": "one free layer's structure and bands, and the energy to peel it off the crystal", "method": {"name": "r²SCAN+rVV10", "program": "dft", "known_error": "Layers with moments or a Hubbard U are all but untested against measurement, and in our tests of r²SCAN+rVV10 on others its exfoliation energies lay within the wide scatter of measurements for three crystals and 35% under the one measurement for a fourth, and of gapless layers only graphene has been compared, whose work function it put 0.3 eV too low."}, "notes": ["The layer's values leave out spin–orbit coupling.", "The free layer keeps the order of spins that it has within the crystal, though the crystal as a whole is antiferromagnetic, and no other was tried.", "Without a Hubbard U, r²SCAN can turn an insulating oxide or halide with moments into a metal, so the real layer may have a gap.", "With f moments and little or no gap, the free layer can settle with other f orbitals filled than the crystal has, which isn't checked directly, and which probably made an exfoliation energy about 75% too large in one test.", "The shortest contact between the crystal's layers is S–I.", "The layer was relaxed with about 14 Å of vacuum between its images, keeping its symmetry, and wasn't tested for distortions or unstable vibrations. Its cell is converged to about 0.3% by its stress, with any steps made between relaxations in fixed cells.", "The space group and the ground state are the bulk crystal's, as are the sizes of the errors in the later notes, though their warnings about the method hold for the layer too.", "The remaining notes are on the crystal's structure and ground state.", "Nearly all the compounds of Am from which the hull is built are copies of like elements' compounds, so a missing competing phase is likelier than usual.", "A partly filled 5f shell has several states in r²SCAN, and a calculation can end in one that is up to 0.1 eV per atom above the lowest, with another gap and another ranking of the magnetic orders. In our tests against measurement, r²SCAN bound trivalent americium too weakly, by about 0.8 eV for each Am atom, and tetravalent by 0.4. So it can make americium divalent where it really isn't.", "The ground state's moments on americium are the spins alone, without the orbital moments that spin–orbit coupling brings. In trivalent americium, the usual kind, the orbital moment cancels the spin, so americium may really have no moment.", "r²SCAN puts the filled 5f levels of americium too high and the empty ones too low, so the real gap may be much wider than r²SCAN's, as it was by 1.5 to 2 eV in our tests of three dioxides.", "r²SCAN+rVV10 can choose the wrong magnetic order, or give one to a crystal that really has none."], "caution": "The crystal's structure or ground state is in some doubt; see the notes after the results.", "values": {"exfoliation_energy_meV_per_Å2": 13.2, "exfoliation_energy_meV_per_atom": 64, "layer_band_gap_eV": 0.0, "layer_gap_of_one_spin_eV": 3.23, "layer_work_function_eV": 6.13, "layer_magnetic_order": "ferromagnetic", "layer_net_moment_μB_per_formula_unit": 5.0, "layer_thickness_between_outermost_nuclei_Å": 4.12, "layer_strain_when_freed_percent": {"least": -1.0, "greatest": 1.0}, "layer_spacing_in_the_crystal_Å": 6.89, "shortest_contact_between_layers_Å": 3.67}, "structure": {"free_layer": {"layer_group_in_its_standard_setting": "c2/m11", "cell": {"a": 7.442, "b": 7.442, "gamma": 118.59}, "columns": ["element", "x", "y", "height_Å", "moment_within_its_sphere_μB"], "atoms": [["Am", 0.1505, 0.8495, 0.0, 5.79], ["Am", 0.8495, 0.1505, 0.0, 5.79], ["S", 0.9646, 0.9646, -2.058, -0.2], ["S", 0.7534, 0.7534, -0.855, -0.21], ["S", 0.2466, 0.2466, 0.855, -0.21], ["S", 0.0354, 0.0355, 2.058, -0.2], ["I", 0.1428, 0.5056, -1.863, -0.13], ["I", 0.5056, 0.1428, -1.863, -0.13], ["I", 0.4944, 0.8572, 1.863, -0.13], ["I", 0.8572, 0.4944, 1.863, -0.13]], "relaxed_in": "r²SCAN+rVV10"}, "bulk_crystal": {"cell": {"a": 7.436, "b": 7.509, "c": 8.055, "alpha": 65.72, "beta": 61.51, "gamma": 60.56}, "sites": [["Am", "2i", 0.1482, 0.146, 0.004], ["S", "2i", 0.1555, 0.043, 0.6985], ["S", "2i", 0.3001, 0.7848, 0.8727], ["I", "2i", 0.0525, 0.4265, 0.2586], ["I", "2i", 0.4059, 0.7852, 0.2707]], "relaxed_in": "r²SCAN+rVV10", "starting_structure": "a guess, made by putting other elements into another crystal's structure, with its cell estimated from like compounds, by learned potentials and a fit to DFT's volumes"}}, "ground_state": {"method": "r²SCAN+rVV10", "program": "dft", "energy_above_hull_meV_per_atom": 56, "magnetic_order": "antiferromagnetic", "kind_of_order_is_decided_in_this_method": false}, "notes_on_the_results": {"notes": ["The layer's bands touch or nearly do, so in this method any gap is under 0.05 eV.", "Those are one spin's bands, and the other spin has a gap.", "The remaining notes are on the crystal's structure and ground state.", "The magnetic order is undecided, since the lowest states are too close to rank with confidence."]}, "run_times": {"this_property": ["r²SCAN+rVV10 single point, 11 runs (spin-polarised): from 52 s (10 atoms, 64 k-points, cell with vacuum) to 39 min (20 atoms, 320 k-points) on 16 vCPUs, summing to 3.5 h.", "r²SCAN+rVV10 relaxation in a fixed cell, 5 runs (10 atoms, 64 k-points, spin-polarised, cell with vacuum): from 4.6 min (3 steps) to 7.0 min (4 steps) on 16 vCPUs (Intel Xeon), summing to 27 min.", "r²SCAN+rVV10 single point with band energies, 3 runs (10 atoms, 64 k-points, spin-polarised, cell with vacuum): from 85 s (bands at 69 k-points) to 2.9 min (bands at 25 k-points) on 16 vCPUs (Intel Xeon), summing to 6.7 min.", "Together these used 64 vCPU-hours."]}}